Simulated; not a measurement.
{"formula": "Zr2Co2Zn3", "space_group": "C2/m", "property": "magnetic ground state among collinear orders", "method": {"name": "r²SCAN", "program": "dft", "known_error": "On metals of V to Ni other than oxides and halides in our tests, it told rightly whether a magnet has a net moment or is an antiferromagnet in 82 of 96, made strong magnets' net moments 14% too large on average, and gave moments to 13 of 22 that have no magnetic order. Its competing phases and elements may have used any of our builds. Put on one zero, their energies agreed within 0.13 meV per atom in nine of ten, but about one magnetic run in fifty ended in another state."}, "notes": ["The moments are spins alone, and a site's is that within a sphere whose radius is about 0.4 of its atom's shortest bond.", "r²SCAN puts the magnetic metals Cr, Fe and Co too low in energy beside many of their compounds, so one that has been made can seem unstable, most of all where that element is among its competing phases.", "Plain r²SCAN's moments in the antiferromagnetic metals that we tested were about right where the measured ones are large, but 1 to 2 μB too high where those are about 2 μB or less. Plain r²SCAN also gives moments, small or large, to many metals that have no magnetic order."], "caution": "Some of these results are doubtful; see the notes after them.", "structure": {"cell": {"a": 9.116, "b": 4.08, "c": 5.99, "beta": 104.28}, "sites": [["Zr", "4i", 0.377, 0, 0.6471], ["Co", "4i", 0.0932, 0, 0.6577], ["Zn", "2a", 0, 0, 0], ["Zn", "4i", 0.2939, 0, 0.123]], "relaxed_in": "r²SCAN", "starting_structure": "a calculated one from the Alexandria database"}, "values": {"magnetic_order": "antiferromagnetic", "kind_of_order_is_decided_in_this_method": true, "net_moment_μB_per_formula_unit": 0.0, "site_moments_μB": {"Zr": [0.04, -0.04], "Co": [1.14, -1.14]}, "list_of_orders": [{"order": "the ground state's order (spins opposed in none of the Co–Co pairs at 2.20 Å, none at 4.08 Å, all at 4.30 Å, none at 4.81 Å and all at 4.84 Å)", "energy_meV_per_magnetic_atom": -20}, {"order": "spins opposed in none of the Co–Co pairs at 2.20 Å, all at 4.08 Å, half at 4.30 Å, none at 4.81 Å and half at 4.84 Å", "energy_meV_per_magnetic_atom": -16.4}, {"order": "spins opposed in none of the Co–Co pairs at 2.20 Å, all at 4.08 Å, half at 4.30 Å, all at 4.81 Å and half at 4.84 Å", "energy_meV_per_magnetic_atom": -1.4}, {"order": "parallel spins", "energy_meV_per_magnetic_atom": 0}, {"order": "spins opposed in all of the Co–Co pairs at 2.20 Å, none at 4.08 Å, none at 4.30 Å, none at 4.81 Å and all at 4.84 Å (0.7 μB on Co)", "energy_meV_per_magnetic_atom": 112}]}, "ground_state": {"method": "r²SCAN", "program": "dft", "energy_above_hull_meV_per_atom": 85}, "notes_on_the_results": {"notes": ["By their coarse meshes of k-points, the list's energies can be several meV off.", "Spins are parallel out to 4.08 Å, and opposed in all of the Co–Co pairs at 4.31 Å and in none at 4.64 Å. The spins form alternating (010) layers, 2.0 Å apart.", "This is the lowest state found from 13 collinear starts. The list's distances and energies, per Co, are from rougher runs with fewer k-points, on the structure relaxed from parallel spins. With the two compared states relaxed and with the full k-points, this state lies 21 meV per Co below parallel spins. The list leaves out further states, from +0.8 up."]}}